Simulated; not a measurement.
{"material": "amorphous Ge₄₈Sb₁₄Te₃₈", "family": "selector and phase-change alloys", "design": {"base": "Ge", "second": "Te", "second_percent": 38, "third": "Sb", "third_percent": 14, "fourth": null, "fourth_percent": 0}, "nominal_atomic_percent": {"Ge": 48.0, "Sb": 14.0, "Te": 38.0}, "method": "One cell of this glass, which learned potentials quenched from the melt and DFT then relaxed. One cell's values scatter about the glass's. The melts were cooled under a load, which was chosen to bring six trial glasses near their measured densities. So fast a quench leaves more disorder than a real glass has, and the composition may really crystallise or unmix. VASP then calculated the cells in r²SCAN+rVV10 at one k-point, without spin. A learned potential proposes how the ions follow a strain or a field, and directions in which it slides are pinned. That can leave one cell's modulus a fifth too high. The moduli are Voigt's averages, an upper bound. Neighbours are counted within 0.4 Å of the sum of their covalent radii but not across four-membered rings, and their means are over the atoms. The mean bond length averages each kind of bond's median. The formation energy is from the elements' crystals and molecules, with no correction. The electrons' responses are plain r²SCAN's. The spectrum is of independent electrons on a finer mesh, with the empty bands raised by HSE06's shift. Tauc's line is fitted where α is 100,000 to 400,000 per cm. The index is at 1550 nm, from that spectrum alone. The index leaves out the defects' absorption, below the Tauc gap or under 0.25 eV in r²SCAN. A nearly gapless cell's index can be a fifth from the others'.", "check_against_measurements": {"summary": "Against measurements on chalcogenide films and glasses, this method's mean error, and its root-mean-square error in a change, were: density 3% low and 4% (32 cases, and 1 with no value); Young's modulus 14% low and 20% (32 cases); index 7% high and 11% (18 cases); dielectric constant κ 4% high and 24% (8 cases, and 2 with no value); Tauc gap 22% low and 29% (27 cases). Over amorphous materials of all sorts, they were 1% high and 2% for 50 bond lengths, and 1% high and 13% for 53 coordination numbers. Between like materials the Tauc gap did no better than predicting no change. There were too few cases to judge dielectric constant κ. No formation energy or thermal conductivity was compared.", "properties": {"density": {"bar": "met", "least_change_taken_as_resolved": "10%"}, "Young's modulus": {"bar": "missed, with an error in a change of 20%, against a bar of 13% and 44% for predicting no change", "least_change_taken_as_resolved": "22%"}, "refractive index": {"bar": "missed, with an error in a change of 11%, against a bar of 3.5% and 22% for predicting no change", "least_change_taken_as_resolved": "13%"}, "mean bond length": {"bar": "missed, with an error in a change of 2.7% among films, against a bar of 2% and 22% for predicting no change", "least_change_taken_as_resolved": "4%"}, "mean coordination number": {"bar": "missed, with an error in a change of 13% (15% among films), against a bar of 10% and 69% for predicting no change", "least_change_taken_as_resolved": "17%"}}, "failed": {"Tauc gap, between like materials": "an error in a change of 29%, against a bar of 9% and 24% for predicting no change"}}, "atoms_in_the_cell": {"Ge": 48, "Sb": 14, "Te": 38}, "density_g_per_cm3": 5.538, "youngs_modulus_gpa": 35.299, "mean_coordination": 3.08, "mean_bond_length_angstrom": 2.657, "formation_energy_ev_per_atom": 0.089, "bulk_modulus_gpa": 26.697, "shear_modulus_gpa": 13.793, "failures": [], "structure_from_the_learned_potential": {"cubic_cell_side_angstrom": 14.387, "positions_angstrom": {"Ge": [[2.62, 11.467, 4.709], [12.996, 10.365, 3.975], [10.173, 12.284, 7.585], [1.798, 13.097, 6.28], [10.587, 1.76, 13.096], [12.104, 11.795, 5.879], [2.035, 3.599, 7.975], [3.609, 0.383, 6.457], [5.507, 4.864, 7.311], [10.718, 14.06, 11.872], [4.987, 4.543, 9.756], [3.496, 2.176, 2.521], [7.269, 3.247, 6.719], [11.416, 0.824, 9.756], [2.206, 7.89, 3.317], [11.854, 13.709, 1.494], [3.887, 2.314, 4.937], [8.332, 6.022, 9.012], [7.026, 1.235, 8.153], [1.905, 5.619, 4.26], [6.053, 5.703, 11.746], [9.284, 6.432, 13.314], [9.668, 4.048, 6.98], [1.561, 5.353, 11.623], [9.387, 0.193, 8.396], [13.533, 0.518, 8.258], [5.971, 13.329, 2.48], [2.834, 9.49, 11.869], [11.941, 5.149, 8.394], [7.708, 6.873, 4.306], [9.212, 0.864, 4.062], [2.381, 7.296, 12.972], [3.566, 12.647, 2.742], [3.289, 4.41, 6.017], [10.979, 7.516, 5.913], [5.97, 11.606, 7.221], [5.815, 9.105, 1.389], [3.139, 1.483, 8.613], [9.727, 9.698, 2.046], [6.866, 0.244, 4.4], [9.449, 2.841, 2.459], [6.279, 2.574, 4.593], [4.181, 11.032, 13.287], [5.967, 13.976, 6.572], [4.395, 10.186, 5.824], [13.008, 6.409, 13.41], [1.259, 12.692, 13.942], [12.369, 2.871, 0.044]], "Sb": [[9.124, 10.994, 11.18], [13.731, 13.943, 5.482], [0.662, 7.349, 0.587], [2.65, 5.791, 9.323], [13.486, 6.752, 6.558], [0.838, 9.449, 5.091], [13.589, 9.806, 14.385], [0.591, 2.258, 14.27], [1.717, 11.753, 8.611], [6.89, 4.032, 2.532], [4.589, 9.215, 9.842], [6.296, 14.354, 14.378], [5.253, 1.867, 10.229], [5.276, 2.646, 0.594]], "Te": [[6.718, 7.183, 7.14], [4.684, 8.036, 4.287], [10.234, 3.026, 10.809], [14.0, 12.364, 2.667], [11.634, 8.527, 12.748], [7.674, 4.166, 13.044], [6.8, 10.979, 3.2], [11.358, 5.182, 0.691], [8.176, 13.65, 11.042], [10.586, 1.607, 6.227], [10.313, 12.949, 3.627], [3.078, 10.536, 1.238], [3.594, 13.528, 12.753], [13.399, 4.976, 11.209], [4.663, 6.467, 13.852], [6.675, 10.595, 13.533], [13.628, 10.356, 7.694], [4.801, 12.047, 9.538], [12.15, 8.427, 2.468], [0.581, 10.797, 11.847], [13.752, 5.119, 4.338], [2.54, 3.066, 12.343], [2.796, 9.039, 7.638], [10.486, 7.565, 8.558], [8.295, 7.482, 1.349], [1.248, 0.139, 9.89], [7.633, 7.682, 11.099], [13.971, 2.962, 7.366], [8.22, 10.521, 8.022], [10.838, 11.923, 13.354], [11.608, 11.534, 9.664], [12.548, 1.796, 2.422], [2.287, 4.414, 1.961], [9.027, 0.891, 0.668], [1.877, 0.174, 2.063], [13.82, 0.043, 12.987], [9.235, 9.267, 4.736], [10.029, 5.354, 4.666]]}}, "structure_relaxed_by_dft": {"cubic_cell_side_angstrom": 14.439, "positions_angstrom": {"Ge": [[2.645, 11.532, 4.655], [13.161, 10.411, 3.971], [10.202, 12.303, 7.603], [1.83, 13.093, 6.326], [10.089, 2.153, 12.922], [12.219, 11.761, 5.942], [2.057, 3.614, 8.044], [3.651, 0.345, 6.517], [5.539, 4.945, 7.395], [10.611, 14.323, 12.031], [5.059, 4.576, 9.843], [3.511, 2.249, 2.577], [7.26, 3.285, 6.789], [11.477, 0.69, 9.769], [2.455, 7.904, 3.076], [12.105, 13.703, 1.4], [3.918, 2.308, 5.005], [8.1, 6.063, 9.194], [7.08, 1.266, 8.209], [2.036, 5.763, 4.358], [6.055, 5.742, 11.896], [9.384, 6.328, 13.347], [9.68, 3.973, 6.727], [1.76, 5.204, 11.906], [9.407, 0.178, 8.4], [13.604, 0.512, 8.291], [6.002, 13.503, 2.558], [2.831, 9.419, 11.937], [11.579, 4.98, 8.185], [7.736, 6.736, 4.013], [9.345, 0.818, 4.041], [2.403, 7.27, 13.148], [3.599, 12.753, 2.68], [3.345, 4.426, 6.095], [10.903, 7.553, 5.979], [6.053, 11.624, 7.235], [5.864, 9.304, 1.463], [3.16, 1.474, 8.665], [9.833, 9.707, 2.059], [6.991, 0.258, 4.487], [9.466, 2.85, 2.458], [6.31, 2.565, 4.66], [4.264, 11.05, 13.241], [6.028, 14.026, 6.639], [4.477, 10.28, 5.776], [12.984, 6.458, 13.543], [1.341, 12.739, 13.923], [12.121, 2.831, 14.276]], "Sb": [[9.118, 11.113, 11.278], [13.81, 13.961, 5.633], [0.592, 7.395, 0.625], [2.678, 5.72, 9.54], [13.382, 6.717, 6.814], [1.033, 9.396, 4.859], [13.502, 9.808, 0.026], [0.345, 2.238, 14.331], [1.609, 11.68, 8.609], [6.986, 4.08, 2.662], [4.508, 9.045, 9.821], [6.317, 0.175, 0.104], [5.276, 1.888, 10.294], [5.306, 2.872, 0.671]], "Te": [[6.704, 7.27, 7.172], [4.881, 8.174, 4.203], [10.789, 3.263, 10.297], [14.193, 12.417, 2.664], [11.503, 8.54, 12.843], [7.737, 4.068, 13.059], [6.823, 11.156, 3.335], [11.302, 5.175, 0.752], [8.152, 13.753, 11.032], [10.718, 1.58, 6.196], [10.451, 12.956, 3.482], [3.158, 10.611, 1.158], [3.547, 13.472, 12.521], [13.661, 5.059, 11.44], [4.759, 6.632, 14.054], [6.774, 10.874, 13.708], [13.624, 10.267, 7.7], [4.784, 11.876, 9.535], [12.185, 8.395, 2.574], [0.52, 10.737, 11.995], [13.908, 5.27, 4.532], [2.708, 2.876, 12.621], [2.795, 9.031, 7.557], [10.403, 7.39, 8.668], [8.278, 7.559, 1.248], [1.239, 0.127, 9.94], [7.568, 7.762, 11.26], [14.083, 2.928, 7.318], [8.267, 10.509, 8.046], [10.639, 12.09, 13.559], [11.578, 11.692, 9.816], [12.586, 1.793, 2.294], [2.192, 4.433, 2.079], [9.007, 0.86, 0.678], [1.954, 0.261, 1.843], [13.797, 14.407, 13.036], [9.185, 9.307, 4.686], [10.165, 5.395, 4.53]]}}, "run_times": ["melt and quench on a learned NEP in LAMMPS, and an anneal on PET-MAD-S 1.6, 6 runs (100 atoms): 1,062 to 1,123 s each on 4 vCPUs (AMD EPYC).", "r²SCAN+rVV10 relaxation in VASP, 6 runs (100 atoms): 468 to 982 s each on 16 vCPUs (AMD EPYC, Intel Xeon).", "r²SCAN response to a field in VASP, with no result, 2 runs: 60 to 72 s each on 16 vCPUs (Intel Xeon).", "r²SCAN+rVV10 elastic constants in VASP, 6 runs (100 atoms): 754 to 1,628 s each on 16 vCPUs (AMD EPYC, Intel Xeon).", "HSE06 levels in VASP, 4 runs (100 atoms): 193 to 250 s each on 16 vCPUs (AMD EPYC, Intel Xeon).", "r²SCAN optical spectrum in VASP, 4 runs (100 atoms): 328 to 545 s each on 16 vCPUs (AMD EPYC, Intel Xeon).", "r²SCAN response to a field in VASP, 2 runs (100 atoms): 2,144 to 2,262 s each on 16 vCPUs (AMD EPYC, Intel Xeon).", "r²SCAN+rVV10 force constants in VASP, 2 runs (100 atoms): 635 to 678 s each on 16 vCPUs (AMD EPYC)."]}